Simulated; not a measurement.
{"formula": "Rh2Al5", "space_group": "P6_3/mmc", "property": "phonon-limited electrical resistivity", "method": {"name": "Harmonic phonons and their coupling to the electrons by linear response in r²SCAN, without spin–orbit coupling, and then the Boltzmann equation, whose result our own script scales to the converged plasma energy", "program": "dft", "known_error": "In our tests it gave 0.35 to 1.6 times the measured resistivities of 37 compounds, and typically 0.85 times."}, "notes": ["The mesh of phonons stands for a supercell 16 Å wide. The electrons' smearing of 0.4 eV, with which the phonons were calculated, can hide a weak charge-density wave. For the sums over the Fermi surface, the phonons and their coupling were interpolated onto a much denser mesh.", "The resistivity that is given without an axis is the inverse of the conductivity's mean over directions, the mean free path is a mean too, and the plasma energy a root mean square.", "In our tests on 20 superconductors, λ in r²SCAN was typically 1.5 times the value inferred from experiment."], "caution": "Some of these results are doubtful; see the notes after them.", "structure": {"cell": {"a": 7.898, "c": 7.838}, "sites": [["Rh", "2c", "1/3", "2/3", 0.25], ["Rh", "6h", 0.8703, 0.7406, 0.25], ["Al", "2a", 0, 0, 0], ["Al", "6h", 0.5282, 0.0564, 0.25], ["Al", "12k", 0.192, 0.384, 0.0596]], "relaxed_in": "r²SCAN", "starting_structure": "a calculated one from the Materials Project"}, "values": {"resistivity_300K_microohm_cm": 23, "resistivity_by_axis_300K_microohm_cm": {"a": 19, "c": 35}, "resistivity_rise_300K_percent_per_K": 0.38, "resistivity_77K_microohm_cm": 2.8, "resistivity_of_8nm_wire_along_best_of_three_axes_300K_microohm_cm": 67, "current_weighted_mean_free_path_300K_nm": 24, "drude_lifetime_300K_fs": 33, "electronic_thermal_conductivity_by_wiedemann_franz_300K_W_per_m_K": 32, "plasma_energy_eV": 2.5, "plasma_energy_by_axis_eV": {"a": 2.7, "c": 2.1}, "root_mean_square_fermi_speed_1e6_m_per_s": 0.66, "states_of_both_spins_at_fermi_level_per_eV_per_atom": 0.09, "electron_phonon_coupling_lambda": 0.13, "transport_electron_phonon_coupling": 0.13, "phonon_energy_below_which_half_of_the_transport_coupling_lies_meV": 21, "phonon_energy_below_which_half_of_the_resistivity_at_77K_lies_meV": 18}, "ground_state": {"method": "r²SCAN", "program": "dft", "energy_above_hull_meV_per_atom": 0, "magnetic_order": "none"}, "notes_on_the_results": {"notes": ["In μΩ cm, the resistivity is 1207 times the transport coupling, λ_tr, over the square of the plasma energy in eV, times 0.93 for how fully 300 K excites the phonons, and times 0.98 for the rest: the current favours the states that scatter least, and the bands change within kT of the Fermi level. The rise with temperature and the value at 77 K are by Ziman's formula, which at 77 K lay 10 to 80% above the full Boltzmann equation in our tests.", "The wire is a square one along a, the best of three directions at right angles, whose walls scatter every electron diffusely. Wires in other directions may differ: in our two tests on cubic metals, they gave up to 7% more in NiAl, and about twice as much in ReO₃.", "The mean free path isn't scaled to the converged plasma energy, and its convergence with the mesh for the Fermi surface wasn't checked. With an eighth of the points on the mesh for the Fermi surface, the resistivity comes out 1% lower, and the wire's differs by under 1%. The full mesh's density of states is within 3% of the converged one. The phonons' own mesh wasn't refined."]}, "run_times": {"this_property": ["r²SCAN single point (28 atoms, 3×3×3 k-mesh): 14 s on 4 vCPUs (Intel Xeon).", "r²SCAN single point (28 atoms, 7×7×7 k-mesh): 12 s on 16 vCPUs (Intel Xeon).", "r²SCAN relaxation (28 atoms, 5×5×5 k-mesh, 3 steps): 20 s on 16 vCPUs (Intel Xeon).", "r²SCAN DFPT electron–phonon coupling with its ground state, Boltzmann resistivity and Eliashberg equations (28 atoms, 4×4×4 k-mesh, 2×2×2 q-mesh, 12×12×12 fine k- and q-mesh): 58 min on 60 vCPUs (Intel Xeon).", "Together these used 58 vCPU-hours."]}}